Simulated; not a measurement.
{"formula": "Ba2SrIn3", "space_group": "Cmmm", "property": "orbital make-up of the electronic states", "method": {"name": "r²SCAN, with Löwdin's projections of the states", "program": "our DFT code", "known_error": "In our tests on 61 crystals, our DFT code and VASP agreed within 0.05 eV on a centre and 1 point on a share nine times in ten, but another choice of orbitals often changes a share by 10 to 60% of itself, and typically moves a centre by 0.1 eV, or by 0.3 for an early metal's d and 0.7 for a metal's p."}, "notes": ["Our DFT code projects the states on free atoms' orbitals, made orthogonal by Löwdin's method, and our own script averages over energy, so counts and shares are approximate.", "A shell's centre is the mean energy of the middle 80% of its filled states, over all its element's atoms, and its marks are the means around their 10% and 90% points. Its count includes its share of the bonds, so a formally empty shell has one too.", "Energies are from the Fermi level, and states are counted down to −17 eV. A shell may have gaps between its marks, so its centre is a mean and needn't be a level. Weight in a distant band can pull a mark far out, and the centre too.", "Densities of states are of both spins, and are converged to about 5%, except beside narrow peaks and in dips. Those at the Fermi level are averaged over about 0.1 eV, so beside a steep edge they take in its tail.", "The rest of the states lies in shells that aren't named, such as most elements' outer s, or in no orbital, as between the atoms. Most metals' empty p shells aren't projected on, so their neighbours' counts and shares take in part of that weight.", "The empty d shells of Ba and Sr are projected on for the shares, and not for the counts.", "The d shells of Ba and Sr are wide enough to take in part of the neighbours' states, so their weight at the Fermi level can be too high.", "These states are calculated without spin–orbit coupling, which would split Ba 5p and In 5p."], "values": {"filled_shells": {"Ba 5p": {"electrons_per_atom": 6.0, "centre_eV": -14.07, "lower_mark_eV": -14.5, "upper_mark_eV": -13.8}, "In 5s": {"electrons_per_atom": 1.7, "centre_eV": -5.03, "lower_mark_eV": -5.9, "upper_mark_eV": -3.4}, "In 5p": {"electrons_per_atom": 2.6, "centre_eV": -1.06, "lower_mark_eV": -3.8, "upper_mark_eV": -0.3}}, "states_at_the_fermi_level_per_eV_per_atom": 0.56, "mean_states_per_eV_per_atom_in_ranges_from_the_fermi_level": {"−1.5 to 0 eV": 0.84, "−0.3 to 0 eV": 0.62, "0 to 0.3 eV": 0.57, "0 to 1.5 eV": 0.6}, "shares_at_the_fermi_level_percent": {"In 5p": 54, "Ba 5d": 27, "Sr 4d": 10, "In 5s": 4, "the rest": 5}, "states_at_the_fermi_level_per_eV_per_atom_of_its_element": {"Ba 5d": 0.46, "Sr 4d": 0.35, "In 5s": 0.048, "In 5p": 0.61}}, "structure": {"cell": {"a": 5.939, "b": 17.902, "c": 8.339}, "sites": [["Ba", "2a", 0, 0, 0], ["Ba", "2d", 0, 0, 0.5], ["Ba", "4i", 0, 0.3357, 0], ["Sr", "4j", 0, 0.3344, 0.5], ["In", "4l", 0, 0.5, 0.2699], ["In", "8n", 0, 0.1722, 0.2763]], "relaxed_in": "r²SCAN", "starting_structure": "a calculated one from the Alexandria database"}, "ground_state": {"method": "r²SCAN", "program": "our DFT code", "energy_above_hull_meV_per_atom": 44, "magnetic_order": "none"}, "notes_on_the_results": {"notes": ["Within 1.5 eV of the Fermi level the density of states, per eV and atom and averaged over about 0.1 eV, is highest (1.16) at −1.10 eV. It stays above half of that from −1.53 to −0.12 eV, which reaches beyond those 1.5 eV. Within 1.5 eV of the Fermi level it is lowest (0.53) at +1.10 eV."]}, "run_times": {"this_property": ["Our DFT code, r²SCAN single point with density of states, 2 runs (12 atoms, 245 k-points, 1,152-point k-mesh for the density of states): 59 s to 1.8 min each on 16 vCPUs.", "Of these, the runs added for the analysis of the shells (methods run: r²SCAN) used 16 vCPU-minutes.", "Of these, the runs added for the analysis of the Fermi level (methods run: r²SCAN) used 28 vCPU-minutes.", "A calculation may also rest on runs that weren't added for it."]}}